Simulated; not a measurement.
{"formula": "BeZnGe2As4", "space_group": "I-42m", "property": "point defect", "of": {"defect": "Al on Be's site"}, "method": {"name": "r²SCAN supercell at one k-point, searched from several starting structures in PBEsol, corrected for its size, and set against HSE06's band edges", "program": "VASP 6.6.1, with our DFT code for the band edges and the permittivity, and pydefect 0.10.1 for the correction", "known_error": "Twenty donors' levels were 0.15 eV from measured ones on average, but the seven deeper than 0.1 eV were 0.4 off and the worst 1.4; formation energies were 0.5 eV off for Schottky and Frenkel pairs, nearly all in halides, and a like calculation of neutral oxygen vacancies was 0.8 eV off; those tests had no host whose gap r²SCAN closes."}, "caution": "Some of these results are doubtful; see the notes after them.", "structure": {"cell": {"a": 5.536, "c": 10.987}, "sites": [["Be", "2a", 0, 0, 0], ["Zn", "2b", 0, 0, 0.5], ["Ge", "4d", 0, 0.5, 0.25], ["As", "8i", 0.2367, 0.2367, 0.1157]], "relaxed_in": "r²SCAN", "starting_structure": "a calculated one from the Alexandria database"}, "values": {"host_band_gap_eV": 0.46, "stable_charges": [1, 0], "transition_levels": [{"charges": "+1/0", "above_valence_band_eV": 0.45, "below_conduction_band_eV": 0.01, "kind": "shallow donor"}], "formation_energy_with_fermi_level_at_valence_band_top_eV": {"+1": -0.06, "0": 0.39}, "formation_energy_with_fermi_level_in_mid_gap_eV": 0.17, "growth_for_these_energies": {"favours_the_defect": "most", "chemical_potentials_from_elements_at_0_K_eV": {"Al": -1.13, "Be": -0.73}, "in_equilibrium_with": ["the phases into which the crystal would decompose, in its place", "solid BeGeAs₂ from the Materials Project", "solid AlAs from the Materials Project", "solid GeAs from the Materials Project"]}}, "ground_state": {"method": "r²SCAN", "program": "our DFT code", "energy_above_hull_meV_per_atom": 15, "magnetic_order": "none"}, "notes_on_the_results": {"notes": ["Charges from +1 to −1 were calculated, in a supercell of 48 atoms whose images lie 10.3 Å apart. There, at one mean-value k-point, away from Γ, VASP relaxed ten defect structures with PBEsol, and then, with r²SCAN, the best at each charge that the defect held. A relaxation stops, often at its first step in the second functional, once it is predicted to gain under 4 meV more in the first or 8 meV in the second, and that gain is counted. One that runs out of steps may have up to 50 meV left. The size correction (after Kumagai and Oba) uses a static permittivity of 12.9 to 13.2 by axis, from our DFT code's perturbation theory with r²SCAN. That functional gives this crystal a direct gap of only 0.35 eV, so the permittivity is a rough one, from a coarse k-mesh that avoids the points of high symmetry.", "Aligned by the mean electrostatic potential, HSE06's valence-band top lies 0.20 eV below r²SCAN's, and its conduction-band bottom 0.17 eV above r²SCAN's, whose gap is 0.09 eV with the supercell's settings. Unless it is said below, a deep level stays put while those edges move, so its depth changes by that edge's shift.", "The level (+1/0) is shallow: no deeper state of its electron was found by a search that began in PBEsol, and a hydrogen-like model with a calculated band mass of 0.14 free-electron masses binds it by roughly 0.011 eV.", "At a charge of +1, it has 4 As at 2.41 Å, where Be had 4 As at 2.25 Å.", "These energies put the crystal 15 meV per atom above its competing phases of other formulas, which is within the functional's error, so it is taken as level with them, which narrows the chemical potentials' range or fixes them.", "At a charge of −1 the extra electrons spread widely from each of the search's usual starting structures that settled in PBEsol, whose conduction band lies too low. So four distorted starting structures were relaxed again at a k-point where that band lies 0.12 eV higher. None gave a settled structure with those electrons localised in the gap. A DX centre isn't ruled out.", "With the Fermi level less than 0.06 eV above the valence-band top its energy is below zero, so it would form until it had pushed the Fermi level back.", "With so narrow a gap in r²SCAN the bands are far from parabolic, so the band mass is rough, and so is a shallow level's depth. Only the nearest neighbours are listed, so longer bonds may be left out.", "The remaining notes are on the crystal's structure and ground state.", "In r²SCAN, a gap as narrow as this crystal's is often half the real one, or less."]}, "run_times": {"this_property": ["Our DFT code, r²SCAN single point, 2 runs (8 atoms): 6 s (75 k-points) and 9 s (245 k-points) on 4 vCPUs (AMD EPYC).", "Our DFT code, r²SCAN single point with band energies, 4 runs (8 atoms, 147 k-points): from 8 s (bands at 7 k-points) to 17 s (bands at 90 k-points) on 4 vCPUs (AMD EPYC), summing to 41 s.", "Our DFT code, HSE06 single point with band energies, 2 runs (8 atoms, 5×5×5 k-mesh, bands at 3 k-points): 78 to 80 s each on 16 vCPUs (AMD EPYC).", "Our DFT code, r²SCAN DFPT permittivity and Born charges with their ground state (8 atoms, 75 k-points): 11 min on 4 vCPUs (AMD EPYC).", "Our DFT code, r²SCAN DFPT Γ-point phonons with their ground state (8 atoms, 75 k-points): 7.8 min on 16 vCPUs (AMD EPYC).", "pydefect, finite-size charge corrections, 9 runs: 3 to 4 s each on 4 vCPUs (AMD EPYC), summing to 31 s.", "Its runs, timed or not, include those on the perfect crystal, and any on an element, but not those behind its hull of competing phases."]}}